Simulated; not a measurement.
{"formula": "SrRhIrB2", "space_group": "I-4m2", "property": "optical response and colour of a metal", "method": {"name": "r²SCAN", "program": "dft", "known_error": "In our tests on 21 metals, its reflectance near 633 nm missed the measured one by 4 percentage points in the median, but by 19 to 28 in copper, TiN and AuAl₂, and in an earlier test by 38 in VN."}, "notes": ["The spectrum is that of independent particles, without local fields or spin–orbit coupling. The free electrons' damping isn't calculated, but taken as 0.1 eV. The transitions between bands are smeared by 0.1 eV, and their lifetimes, which would smooth peaks and dips, are left out.", "A reflectance is a flat surface's at normal incidence, and the colour is that of its mirror reflection in daylight. They and ε are means over polarisations. The film is free-standing and has that mean ε, and the sunlight is AM1.5G. The sphere is far smaller than the wavelength, and a value for a range is a mean over photon energy.", "The lowest plasmon is taken as the first energy at which ε₁ rises through zero with an ε₂ under 2, or under 5 if that zero is sharp. The strongest peak of energy loss can lie far higher. Over 8 eV ε₁ often grazes zero, so the plasmon can be many eV wide, and another zero could have counted. Its energy hasn't been tested against measurement."], "values": {"unscreened_plasma_energy_of_free_electrons_eV": 1.93, "least_unscreened_plasma_energy_over_polarisations_eV": 1.56, "polarisation_of_plasmon_and_onset": "across c", "lowest_plasmon_eV": 14.3, "interband_onset_eV": null, "reflectance_percent": {"450 nm": 36, "550 nm": 36, "633 nm": 37, "650 nm": 37}, "permittivity_at_633_nm": {"ε1": 4.1, "ε2": 11}, "interband_ε2": {"0.5 eV": 69, "0.75 eV": 29, "1 eV": 20, "1.25 eV": 15, "1.5 eV": 11, "2 eV": 11, "3 eV": 7.7, "5 eV": 6.8}, "colour_CIELAB": {"L*": 67, "a*": 1, "b*": 2, "C*": 2}, "sunlight_absorbed_by_an_opaque_piece_percent": 57, "daylight_through_a_10_nm_film_percent": 40, "width_of_hyperbolic_range_eV": 0.0, "absorption_of_a_small_sphere_in_water_um2_per_um3": {"400 to 700 nm": 16, "700 to 1350 nm": 9.4}, "mean_interband_ε2_from_800_to_2500_nm": 24}, "structure": {"cell": {"a": 3.905, "c": 10.606}, "sites": [["Sr", "2a", 0, 0, 0], ["Rh", "2c", 0, 0.5, 0.25], ["Ir", "2d", 0, 0.5, 0.75], ["B", "4e", 0, 0, 0.325]], "relaxed_in": "r²SCAN", "starting_structure": "a calculated one from the Alexandria database"}, "ground_state": {"method": "r²SCAN", "program": "dft", "energy_above_hull_meV_per_atom": 51, "magnetic_order": "none"}, "notes_on_the_results": {"notes": ["The free electrons' plasma energy is 1.93 eV (2.1 across c and 1.6 along c). The plasmon is given for light polarised across c, where the crystal conducts best. That polarisation's ε₁ first rises through zero at 0.20 eV, but with an ε₂ of 65 that is too damped to count as a plasmon. The lowest zero that is sharp, or has little loss, is the plasmon at 14.30 eV.", "Up to 8 eV, the mean ε₂ of the transitions between bands has a local peak of 87 at 0.4 eV. For light polarised across c, the ε₂ of the transitions between bands is already over 1 at 0.3 eV, the lowest energy that is looked at, so no onset is given. A clear window, in which it stays under 1 just above the plasmon, is looked for only where the plasmon lies under 5 eV.", "At 633 nm, by axis, ε is 3.3 + 15i across c and 5.5 + 3.5i along c. Depending on the polarisation, it reflects 45% across c and 21% along c, a contrast of 24 points.", "Between 0.5 and 5 eV, a small sphere of it in water absorbs with its most prominent peak at 1.68 eV, where its cross-section for each volume is 13 μm² per μm³ and ε is 0.77 + 5.0i for the polarisation that absorbs most. By 5 eV that cross-section has risen further, to 44. The sphere's plasmon needs ε₁ near −3.5 and a small ε₂.", "From 6.60 eV to 7.55 eV, ε₁ is negative for one polarisation and positive for another, and that is the widest of several such stretches. But to count as hyperbolic it has to be larger in size than ε₂ in both, and no such range is 0.05 eV wide. Within that stretch it comes nearest at 6.88 eV, where ε is −0.75 + 5.6i across c and 3.0 + 4.8i along c."]}, "run_times": {"this_property": ["r²SCAN single point with independent-particle optics (5 atoms, 800 k-points, 400-point k-mesh for the optics, 66 bands, k·p interpolation between the k-points): 43 s on 4 vCPUs (AMD EPYC)."]}}